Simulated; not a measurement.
{"property": "core-level binding energies and their shifts (XPS)", "surface": "bare TiN(100)", "species": "HfCp(NMe2)3 ((cyclopentadienyl)tris(dimethylamido)hafnium), adsorbed whole. Its Hf is bonded to 1 N of the surface; 3 of its N are each bonded to 1 Ti of the surface.", "structure_from": "r²SCAN+rVV10 in our DFT code relaxed it, after a search with a learned potential. It's the lowest structure found in which the adsorbate stays whole, and its reactions, which may lead lower, weren't searched for. In that functional it lies at -2.12 eV from the clean slab and the free adsorbate.", "series": ["Core levels after adsorption of compounds of Hf on bare TiN(100), changing the ligands", "Core levels after adsorption of HfCp(NMe2)3 on the bare (100) faces of cubic nitrides and carbides, changing the compound", "Core levels after adsorption of HfCp(NMe2)3 on the metals, nitrides and oxides that meet in selective deposition, changing the surface"], "slab": "The slab was cut from the bulk crystal, with 4 atomic layers. The lowest 2 are held at the bulk's places. Here its cell has 52 Ti, 55 N, Hf, 11 C and 23 H in all, on 1.16 nm², which makes 0.86 of the added species per nm².", "definition": "A binding energy is the energy that takes one electron out of that atom's core shell, with the other electrons relaxed and the nuclei held, as in the main line of an X-ray photoelectron spectrum (XPS). It counts from the Fermi level. For a shift from a gas, the clean face's work function is added. A shift is this line less the other, so that a positive one is a higher binding energy. Its initial-state part is the change in the depth of the shell's Kohn–Sham level without a hole, and its final-state part is the rest, which is negative where the hole is better screened. Satellites, multiplets and vibrations are left out.", "method": "Plane-wave PAW DFT in VASP 6.6.1, in r²SCAN, RPBE and PBEsol, all on that one structure, with a cutoff of 450 eV, real-space projectors, Gaussian smearing of 0.15 eV, a Γ-centred 3×3 mesh, and the Coulomb kernel cut off across the vacuum. The PAW files are Ti_sv, N_GW, Hf_sv_GW, C and H. Each energy is the difference of two self-consistent total energies, with and without the hole (ΔSCF). The hole is spherical and has no spin, and the rest of the core is frozen. The runs have no spin. The electron goes to the Fermi level. Our own classical correction, for a charge and its mirror image with the calculated dipole, takes out the repulsion of the hole's periodic images. Charges are Bader's, from critic2, and count the hole's own. They're only a rough guide to a shift, since a hole makes its atom's basin swell, and the border between two atoms of one element moves easily. So a species' gain of Bader electrons overstates what the hole draws from the slab, most of all where its atom is bonded to the surface. A bond here is a distance within about 0.4 Å of the sum of two covalent radii.", "scale": "The calculation gives only differences, so each functional is made to match one measured line of each element, which no shift depends on: Hf 4f7/2 at 14.2 eV from the Fermi level in hafnium (as given by the X-Ray Data Booklet); N 1s at 405.52 eV in NH3 gas (as given by Jana and Herbert, 2023); C 1s at 290.84 eV in CH4 gas (as given by Wang and Chong, 2025); Ti 2p3/2 at 453.8 eV from the Fermi level in titanium (as given by the X-Ray Data Booklet).", "known_errors": "Our lab check was on faces of metals, clean and with atoms or small molecules. r²SCAN missed 19 measured shifts of the substrate's own top atoms by 0.07 eV on average, or 20% of their mean size (RPBE by 0.06 eV and PBEsol by 0.06 eV), and by 0.1 at most, and had the right sign in 15 of the 15 of 0.2 eV or more. It missed 34 binding energies by 0.20 eV on average, or 0.05% (RPBE by 0.26 eV and PBEsol by 0.27 eV), and by 0.7 at most. In a change of those from one species or surface to another it missed by 0.29 eV, or 23% of the changes' mean size. That met our own marks. It had no case like this one, with such a species on this sort of substrate, so these values' errors may be larger. A transition metal's own line in a compound is less sure: r²SCAN missed 6 measured shifts of Ti, Cr, Fe and Co between gases by 0.45 eV on average, or 18% (HSE06 by 0.30 eV). The scale of Hf and Ti is set in a metallic crystal, and carries over to other materials less well. On such scales r²SCAN's binding energies of gases were off from measurements by -0.1 to +0.1 eV for Sn, -1.2 to -0.3 eV for Ti, -1.1 to -0.3 eV for Cr, +0.3 to +0.4 eV for Fe and +0.2 to +0.9 eV for Co (at most 0.3%), and no other element was tested. A distance between such a line and another element's has that error too, and shifts between like compounds should be surer. On the molecules by which we chose the PAW files, r²SCAN's shifts differed on average from those of all-electron PySCF, whose whole core relaxes, by 0.04 eV for Hf (2%; 3 molecules; 0.25 eV in the final-state part alone), 0.04 eV for N (1%; 8 molecules; 0.02 eV in the final-state part alone), 0.05 eV for C (1%; 10 molecules; 0.03 eV in the final-state part alone) and 0.09 eV for Ti (3%; 3 molecules; 0.10 eV in the final-state part alone). In tests on Al, Cu or Ru, a line moved by 0.02 eV on average and 0.07 at most with the holes twice as far apart, at the same coverage (6 holes, in PBEsol); by 0.01 eV on average and 0.02 at most with a finer k-mesh (6 holes, in PBEsol); by 0.04 eV on average and 0.14 at most with a cutoff of 600 eV and exact projectors (6 holes, in r²SCAN). At the top of a tall species the holes' distance moved one by 0.11 eV. No thicker slab of a metal was tested. No shift of a surface species from a free molecule was checked against measurements, and such a one also has the error of the face's vacuum level. The lines are for this coverage, and include the field of the species in the other cells. In three PBEsol tests outside metals, a quarter of the coverage moved a line by 0.14 to 0.37 eV, or 14 to 27% of the species' change to the vacuum level. A line also depends on its structure: bonds 0.02 Å shorter moved one molecule's Hf 4f by 0.22 eV.", "substrate": {"about": "Its own lines are of a hole in a supercell of 128 atoms of the bulk crystal, at the slab's calculated lattice. The scales' crystals have lattices of their own, so even a pure metal's line can differ a little from the one that sets its scale.", "binding_energy_eV": {"Ti 2p3/2": {"r²SCAN": 454.73, "RPBE": 454.75, "PBEsol": 454.76}, "N 1s": {"r²SCAN": 397.22, "RPBE": 397.22, "PBEsol": 397.43}}, "clean_face's_work_function_eV": {"r²SCAN": 2.71, "RPBE": 2.63, "PBEsol": 2.91}, "work_function_with_the_species_in_r²SCAN_eV": 2.41}, "lines": [{"line": "Hf 4f7/2", "atom": "Hf1", "which_is": "Hf in HfCp(NMe2)3, bonded to 3 N and 5 C, and to N of the surface", "atoms_like_it_with_itself": 1, "bond_lengths_ang": {"N": [2.16, 2.29, 2.29], "C": [2.6, 2.65, 2.66, 2.69, 2.7], "surface N": [2.31]}, "height_over_the_clean_face's_outermost_heavy_atom_ang": 2.6, "binding_energy_eV": {"r²SCAN": 16.46, "RPBE": 16.3, "PBEsol": 16.19}, "shifts": [{"from": "free HfCp(NMe2)3's Hf bonded to 3 N and 5 C", "eV": {"r²SCAN": -1.28, "RPBE": -1.31, "PBEsol": -1.08}, "initial-state_part_in_r²SCAN_eV": 1.59, "final-state_part_in_r²SCAN_eV": -2.87}], "in_r²SCAN": {"bader_charge_without_and_with_the_hole_e": [2.25, 1.92], "species'_gain_of_bader_electrons_with_the_hole": 1.13, "correction_for_the_hole's_images_already_included_eV": 0.0}}, {"line": "N 1s", "atom": "N2", "which_is": "N in HfCp(NMe2)3, bonded to 2 C and Hf, and to Ti of the surface", "atoms_like_it_with_itself": 2, "bond_lengths_ang": {"C": [1.46, 1.47], "Hf": [2.29], "surface Ti": [2.28]}, "height_over_the_clean_face's_outermost_heavy_atom_ang": 2.3, "doubt": "With a hole in every cell the work function is under 2 eV, so the species probably draws too many electrons. In one such test, putting the holes twice as far apart cut those by 30%, and the line by 0.11 eV.", "binding_energy_eV": {"r²SCAN": 399.17, "RPBE": 399.1, "PBEsol": 399.19}, "shifts": [{"from": "the substrate's own line", "eV": {"r²SCAN": 1.95, "RPBE": 1.88, "PBEsol": 1.76}, "initial-state_part_in_r²SCAN_eV": 0.8, "final-state_part_in_r²SCAN_eV": 1.15}, {"from": "free HfCp(NMe2)3's N bonded to 2 C and Hf (the mean of 3 such atoms, at 402.88 eV in r²SCAN, which lie from 402.71 to 402.98)", "eV": {"r²SCAN": -1.0, "RPBE": -1.1, "PBEsol": -0.98}, "initial-state_part_in_r²SCAN_eV": 0.9, "final-state_part_in_r²SCAN_eV": -1.9}], "in_r²SCAN": {"bader_charge_without_and_with_the_hole_e": [-1.29, -1.21], "species'_gain_of_bader_electrons_with_the_hole": 0.63, "correction_for_the_hole's_images_already_included_eV": -0.01}}, {"line": "N 1s", "atom": "N3", "which_is": "N in HfCp(NMe2)3, bonded to 2 C and Hf, and to Ti of the surface", "atoms_like_it_with_itself": 1, "bond_lengths_ang": {"C": [1.47, 1.47], "Hf": [2.16], "surface Ti": [2.29]}, "height_over_the_clean_face's_outermost_heavy_atom_ang": 2.2, "doubt": "With a hole in every cell the work function is under 2 eV, so the species probably draws too many electrons. In one such test, putting the holes twice as far apart cut those by 30%, and the line by 0.11 eV.", "binding_energy_eV": {"r²SCAN": 399.55, "RPBE": 399.48, "PBEsol": 399.57}, "shifts": [{"from": "the substrate's own line", "eV": {"r²SCAN": 2.33, "RPBE": 2.26, "PBEsol": 2.13}, "initial-state_part_in_r²SCAN_eV": 1.23, "final-state_part_in_r²SCAN_eV": 1.1}, {"from": "free HfCp(NMe2)3's N bonded to 2 C and Hf (the mean of 3 such atoms, at 402.88 eV in r²SCAN, which lie from 402.71 to 402.98)", "eV": {"RPBE": -0.72, "PBEsol": -0.6}, "initial-state_part_in_r²SCAN_eV": 1.33, "final-state_part_in_r²SCAN_eV": -1.95}], "in_r²SCAN": {"bader_charge_without_and_with_the_hole_e": [-1.28, -1.21], "species'_gain_of_bader_electrons_with_the_hole": 0.66, "correction_for_the_hole's_images_already_included_eV": -0.01}}, {"line": "C 1s", "atom": "C4", "which_is": "C in HfCp(NMe2)3, bonded to 3 H and N", "atoms_like_it_with_itself": 6, "bond_lengths_ang": {"H": [1.09, 1.1, 1.1], "N": [1.46]}, "height_over_the_clean_face's_outermost_heavy_atom_ang": 2.7, "doubt": "With a hole in every cell the work function is under 2 eV, so the species probably draws too many electrons. In one such test, putting the holes twice as far apart cut those by 30%, and the line by 0.11 eV.", "binding_energy_eV": {"r²SCAN": 286.35, "RPBE": 286.24, "PBEsol": 286.15}, "shifts": [{"from": "free HfCp(NMe2)3's C bonded to 3 H and N", "eV": {"r²SCAN": -1.69, "RPBE": -1.8, "PBEsol": -1.68}, "initial-state_part_in_r²SCAN_eV": 0.56, "final-state_part_in_r²SCAN_eV": -2.25}], "in_r²SCAN": {"bader_charge_without_and_with_the_hole_e": [0.35, -0.78], "species'_gain_of_bader_electrons_with_the_hole": 0.67, "range_of_the_like_atoms'_initial-state_shifts_from_this_one_eV": [-0.1, 0.15], "correction_for_the_hole's_images_already_included_eV": -0.01}}, {"line": "C 1s", "atom": "C5", "which_is": "C in HfCp(NMe2)3, bonded to H, 2 C and Hf", "atoms_like_it_with_itself": 5, "bond_lengths_ang": {"H": [1.08], "C": [1.4, 1.42], "Hf": [2.69]}, "height_over_the_clean_face's_outermost_heavy_atom_ang": 5.0, "doubt": "With a hole in every cell the work function is under 2 eV, so the species probably draws too many electrons. In one such test, putting the holes twice as far apart cut those by 30%, and the line by 0.11 eV. The hole draws much of an electron from the slab, although it lies over 4 Å above the surface. That state may be weak in a spectrum, whose main line would then lie higher.", "binding_energy_eV": {"r²SCAN": 285.55, "RPBE": 285.43, "PBEsol": 285.49}, "shifts": [{"from": "free HfCp(NMe2)3's C bonded to H, 2 C and Hf", "eV": {"r²SCAN": -1.67, "RPBE": -1.77, "PBEsol": -1.59}, "initial-state_part_in_r²SCAN_eV": 0.16, "final-state_part_in_r²SCAN_eV": -1.83}], "in_r²SCAN": {"bader_charge_without_and_with_the_hole_e": [-0.13, -1.29], "species'_gain_of_bader_electrons_with_the_hole": 0.88, "correction_for_the_hole's_images_already_included_eV": -0.04}}, {"line": "Ti 2p3/2", "atom": "Ti6", "which_is": "surface Ti bonded to 5 N, and to N of the species", "atoms_like_it_with_itself": 3, "bond_lengths_ang": {"N": [2.1, 2.12, 2.13, 2.14, 2.16], "species N": [2.27]}, "height_over_the_clean_face's_outermost_heavy_atom_ang": 0.0, "binding_energy_eV": {"r²SCAN": 454.91, "RPBE": 454.89, "PBEsol": 454.89}, "shifts": [{"from": "the substrate's own line", "eV": {"r²SCAN": 0.18, "RPBE": 0.14, "PBEsol": 0.13}, "initial-state_part_in_r²SCAN_eV": 0.26, "final-state_part_in_r²SCAN_eV": -0.08}], "in_r²SCAN": {"bader_charge_without_and_with_the_hole_e": [1.86, 1.48], "range_of_the_like_atoms'_initial-state_shifts_from_this_one_eV": [-0.24, 0.01], "correction_for_the_hole's_images_already_included_eV": 0.0}}, {"line": "N 1s", "atom": "N7", "which_is": "surface N bonded to 5 Ti, and to Hf of the species", "atoms_like_it_with_itself": 1, "bond_lengths_ang": {"Ti": [2.16, 2.16, 2.19, 2.21, 2.3], "species Hf": [2.31]}, "height_over_the_clean_face's_outermost_heavy_atom_ang": 0.3, "binding_energy_eV": {"r²SCAN": 397.34, "RPBE": 397.33, "PBEsol": 397.53}, "shifts": [{"from": "the substrate's own line", "eV": {"r²SCAN": 0.12, "RPBE": 0.11, "PBEsol": 0.1}, "initial-state_part_in_r²SCAN_eV": 0.19, "final-state_part_in_r²SCAN_eV": -0.07}], "in_r²SCAN": {"bader_charge_without_and_with_the_hole_e": [-1.87, -1.55], "correction_for_the_hole's_images_already_included_eV": 0.0}}], "agreement_of_the_functionals": {"shifts_whose_sign_they_agree_on": 8, "shifts_whose_sign_they_disagree_on": 0, "other_shifts_within_0.1_eV_of_zero_in_one_or_more": 1, "their_mean_span": "0.14 eV, or 11% of the shifts' mean size"}, "clean_face's_top_atoms'_binding_energies_in_r²SCAN_eV": ["N bonded to 5 Ti, 0.0 Å deep: 396.83", "Ti bonded to 5 N, 0.2 Å deep: 454.80", "N bonded to 6 Ti, 2.2 Å deep: 397.44", "Ti bonded to 6 N, 2.2 Å deep: 454.55"], "structure": {"about": "In Å, with z along the outward normal. The atoms with lines are numbered, and the rest of the species and the slab's nearest atoms follow.", "cell_ang": [[10.77, 0.0, 0.0], [0.0, 10.77, 0.0], [0.0, 0.0, 22.0]], "atoms": ["Hf1 0.00 0.00 0.00", "N2 2.26 -0.25 -0.30", "N3 -0.40 2.09 -0.34", "C4 2.79 -1.55 0.13", "C5 0.51 0.97 2.46", "Ti6 -1.99 -0.87 -2.57", "N7 0.09 -0.42 -2.27", "C -0.88 0.69 2.45", "C -1.04 -0.69 2.35", "C 0.24 -1.29 2.24", "C 1.19 -0.25 2.36", "H 0.98 1.93 2.57", "H -1.68 1.41 2.56", "H -1.98 -1.21 2.39", "H 0.45 -2.35 2.19", "H 2.25 -0.38 2.41", "C -1.68 2.66 0.08", "C 0.60 3.09 0.06", "H -1.69 2.91 1.14", "H -1.85 3.62 -0.45", "H -2.51 2.00 -0.14", "H 1.61 2.78 -0.17", "H 0.39 4.05 -0.46", "H 0.53 3.32 1.13", "C -2.03 -2.47 0.11", "N -2.00 -1.07 -0.31", "C -3.25 -0.47 0.18", "H -1.11 -3.00 -0.16", "H -2.19 -2.59 1.19", "H -2.86 -3.02 -0.36", "H -3.26 -0.31 1.27", "H -3.44 0.49 -0.30", "H -4.10 -1.12 -0.07", "C 3.20 0.75 0.21", "H 3.76 -1.76 -0.35", "H 2.96 -1.60 1.21", "H 2.12 -2.37 -0.16", "H 3.15 0.90 1.29", "H 3.04 1.72 -0.26", "H 4.23 0.46 -0.04", "N -4.06 -1.28 -2.61", "N -1.56 -2.94 -2.65", "N -1.96 -0.84 -4.70", "N -2.41 1.23 -2.59", "Ti 2.20 -0.04 -2.56", "Ti -0.33 1.70 -2.59", "Ti 0.52 -2.55 -2.70", "Ti 0.09 -0.41 -4.57", "N -0.74 3.74 -2.66", "Ti 1.35 4.15 -2.74", "Ti -2.83 3.30 -2.74", "Ti -3.63 -3.35 -2.75", "N -9.00 2.07 -2.59", "N 2.59 -2.11 -2.65", "N -6.51 0.38 -2.60", "Ti -6.11 -1.69 -2.75", "Ti -4.47 0.81 -2.75", "Ti -6.94 2.46 -2.74", "Ti -4.02 -1.26 -4.73", "Ti -1.56 -2.89 -4.75", "Ti -2.36 1.20 -4.72", "N 0.93 -4.57 -2.56", "N -3.22 -5.41 -2.57", "N 2.16 -0.02 -4.69"]}, "run_times": ["the ground state of a slab in VASP, in PBEsol and then RPBE and then r²SCAN (142 atoms): 7,990 s on 16 vCPUs (AMD EPYC).", "a core hole of a slab in VASP, in PBEsol and then RPBE and then r²SCAN, 7 runs (142 atoms): 3,438 to 5,894 s each on 16 vCPUs (AMD EPYC, Intel Xeon)."]}